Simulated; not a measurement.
{"property": "binding energies and charge levels of a defect pair", "host": "zinc-blende ZnSe", "formula": "ZnSe", "space_group": "F-43m", "defect": "Al on a site of Zn next to Li on a site of Zn", "symbol": "Al_Zn–Li_Zn", "method": "The defects' values and the gaps are calculated by DFT, and not measured. The main ones are the hybrid HSE06's, with r²SCAN's beside them where those were obtained. The program is the DFT code (and for some runs version 0.2.0), a plane-wave PAW code, at 420 eV, with one mean-value k-point in each supercell. In every functional the cell is held at r²SCAN's lattice, and the host's sites and the distances between them are r²SCAN's. At each charge r²SCAN relaxed many starts in the small cell (sites, bonds made or broken, spins and random moves), and the best of those in the main cell. HSE06 then relaxed the best few at the charges that might be stable, with further starts where a carrier might settle on one atom. Charged cells have Kumagai and Oba's correction (Phys. Rev. B 89, 195205), by our own code, with the static permittivity. Band edges are the perfect crystal's in the same functional, a hybrid's from a coarse mesh plus r²SCAN's change to a fine one, and they aren't shifted to the measured gap. As a check of the size, r²SCAN's lowest structures were relaxed again in the large cell. There is no spin–orbit coupling, dispersion term or vibrational energy. Each run's spin is collinear and fixed. Open shells with no net spin were tried only on dangling bonds in a covalent crystal, or where some moments had turned over by themselves. Holes on separate anions were mostly tried only with parallel spins, so their net spin is undecided.", "known_error": "Against 60 measured levels of pairs, most of them in Si and none a deep one in an oxide, this method's HSE06 missed by 0.09 eV on average and by at most 0.42, so close levels or spins may be in the wrong order, and 14 of the 60 came out metastable or at or beyond a band's edge. Against 18 measured binding energies HSE06 missed by 0.21 eV on average and by at most 0.74, nearly always binding too strongly. Other functionals' values weren't checked against measurements. Levels in wide-gap oxides and nitrides are probably less sure, since they move with the share of exact exchange. The large cell moved about 95% of r²SCAN's levels and bindings by 0.09 eV or less, though it tends to move a layered host's further. Searching 61 defects again, with three times the random moves, found a lower state in HSE06 for 5 of them, by 0.2 to 0.5 eV, and at 7 of 183 stable charges.", "definitions": "The two parts are nearest neighbours of their kinds of site, and an interstitial lies beside its partner or on an atom beside it. A binding energy is the separate parts' energy less the pair's, so it's positive where they attract. At a fixed charge the parts share it in the cheapest way that their counted states allow, which may leave a hole (h⁺) or an electron (e⁻) to the crystal. At a given Fermi level each has its own stable charge, and electrons come and go at that level. A neutral defect is the lowest of its neutral state and its charged ones with their carriers given to the crystal, at the band's edge or self-trapped. Each charge has the lowest sites, shape and spin that were found for it, so a level may join states on unlike sites. Levels are thermodynamic. Stable charges, structures and unlabelled values are HSE06's. A level at or just beyond an edge is of a localised state, and may lie inside the real gap, above all where HSE06's is too narrow. Another functional's values are for the same charges, from its own valence band, and may lie outside its own gap. They're left out where no such state was obtained in it, or its lowest isn't counted. A state isn't counted if a carrier has over 30% of its weight spread on the far half of the atoms, so shallow, hydrogen-like levels are missing, and such a donor or acceptor shows as charged across the gap. Nor is one in which the host breaks down at an extreme charge, by joining its anions with more holes than the parts bring or by further atoms leaving their sites, though most that have a milder charge's shape do count, as do most pairs with v_O at +2. Such states weren't searched in full. A state's energy is its cell's less the perfect cell's, with its electrons exchanged at the valence band's top and no reservoir for its atoms. Its nearest atoms are in Å from its middle. An atom's moment is the spin in its share of the cell, which can be a neighbour's dangling bond's. A small v is a vacancy.", "notes_with_values_in_HSE06_unless_they_name_another_method": [], "band_gap_eV": {"HSE06": 2.42, "r2SCAN": 1.87}, "binding_energies": {"at_fixed_charge": [{"reaction": "Al_Zn(+1) + Li_Zn(-1) → Al_Zn–Li_Zn(0)", "binding_eV": {"HSE06": 0.42, "r2SCAN": 0.41, "r2SCAN_in_the_large_cell": 0.41}}], "by_fermi_level_in_HSE06": [{"fermi_level": "the valence band's top", "reaction": "Al_Zn(+1) + Li_Zn(-1) → Al_Zn–Li_Zn(0)", "binding_eV": {"HSE06": 0.42}}, {"fermi_level": "mid-gap", "reaction": "Al_Zn(+1) + Li_Zn(-1) → Al_Zn–Li_Zn(0)", "binding_eV": {"HSE06": 0.42}}, {"fermi_level": "the conduction band's bottom", "reaction": "Al_Zn(+1) + Li_Zn(-1) → Al_Zn–Li_Zn(0)", "binding_eV": {"HSE06": 0.42}}], "between_neutral_defects_in_HSE06": {"binding_eV": {"HSE06": 2.84}, "with_their_carriers_in_the_crystal": ["Al_Zn(+1)", "Li_Zn(-1)"]}, "further_apart_in_r2SCAN": {"charge": 0, "about": "Some pairings beyond nearest neighbours, on the nearest pair's kinds of site, each relaxed once at its spin, with no search. A negative energy means that it's bound more strongly.", "pairings": [{"sites_apart_Å": 5.67, "energy_above_the_nearest_pair_eV": {"r2SCAN": 0.13}}]}}, "stable_charges_in_HSE06": [0], "charge_transition_levels": [], "parts_alone": {"Al_Zn": {"stable_charges_in_HSE06": [1], "charge_transition_levels": []}, "Li_Zn": {"stable_charges_in_HSE06": [-1], "charge_transition_levels": []}}, "states": [{"method": "HSE06", "charge": 0, "stable_for_fermi_levels_eV": [0.0, 2.42], "net_spin_μB": 0, "structure": "One Al lies on a 4-fold site of Zn, with 4 Se at 2.37 to 2.41 Å. One Li lies on a 4-fold site of Zn, with 4 Se at 2.45 to 2.51 Å. Those two atoms are 4.01 Å apart.", "energy_eV": {"HSE06": 5894.232}, "of_which_Kumagai_Oba_correction_eV": 0, "nearest_atoms": ["Al -1.42 -0.02 1.42", "Li 1.42 0.02 -1.42", "Se -0.05 -1.39 0.05", "Se -2.83 -1.38 2.83", "Se -2.80 1.40 0.03", "Se -0.03 1.40 2.80", "Se 0.00 1.42 -2.84", "Se 2.84 1.42 0.00", "Se 2.82 -1.41 -2.82"]}], "search": {"charges_tried": [-2, -1, 0, 1, 2], "r2SCAN_relaxations_in_the_small_cell": 220, "r2SCAN_relaxations_in_the_main_cell": 15, "HSE06_relaxations": 3}, "host_crystal": {"lattice": "relaxed in r²SCAN", "primitive_cell_Å": ["2.8330 -2.8330 0.0000", "-2.8330 0.0000 -2.8330", "2.8330 2.8330 0.0000"], "atoms_Å": ["Zn 0.0000 0.0000 0.0000", "Se 1.4165 -1.4165 -1.4165"], "static_permittivity_in_r2SCAN_xx_yy_zz": [9.5, 9.5, 9.5], "supercells": {"small": {"atoms": 64, "nearest_image_Å": 11.3}, "main": {"atoms": 216, "nearest_image_Å": 17.0, "matrix": [[-3, 0, 3], [-3, 0, -3], [-3, -6, -3]], "k_point": [0.23, -0.23, -0.25]}, "large": {"atoms": 440, "nearest_image_Å": 23.7}}}, "run_times": ["search of many r²SCAN relaxations, four at a time, in the small cell, 9 runs (64 atoms): 770 to 4,127 s each on 16 vCPUs (AMD EPYC, Intel Xeon).", "r²SCAN relaxation, in the main cell: 73 s on 32 vCPUs (AMD EPYC).", "r²SCAN relaxation, in the main cell, 16 runs: 7 to 16 s each on one H100.", "HSE06 band edges, in the primitive cell (2 atoms): 11 s on 32 vCPUs (AMD EPYC).", "r²SCAN band edges, in the primitive cell, 2 runs (2 atoms): 5 to 31 s each on 32 vCPUs (AMD EPYC).", "HSE06 relaxation, in the main cell, 4 runs: 16 to 4,850 s each on one H100.", "r²SCAN relaxation, in the large cell, 2 runs: 13 to 16 s each on one H100."]}